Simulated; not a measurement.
{"formula": "Ta7Nb5", "space_group": "Immm", "property": "electric field gradients and quadrupole couplings", "method": {"name": "r²SCAN", "program": "dft", "known_error": "In our tests on 74 crystals, 83 quadrupole couplings of various elements lay typically 10% from the measured ones, and within 25% four times in five, though small ones can be far off."}, "notes": ["Spin–orbit coupling is left out, which can move the gradients at and beside Ta. In our tests it moved some heavy elements' by next to nothing, and Bi's in Bi₂Se₃ by over half."], "caution": "Some of these results are doubtful; see the notes after them.", "values": {"sites": null}, "structure": {"cell": {"a": 4.672, "b": 6.614, "c": 14.018}, "sites": [["Ta", "2a", 0, 0, 0], ["Ta", "4h", 0, 0.2484, 0.5], ["Ta", "8l", 0, 0.2509, 0.1675], ["Nb", "2d", 0.5, 0, 0.5], ["Nb", "4i", 0, 0, 0.3331], ["Nb", "4j", 0.5, 0, 0.1645]], "relaxed_in": "r²SCAN", "starting_structure": "a guess, made by putting other elements into another crystal's structure, and relaxing or resizing it with learned potentials"}, "ground_state": {"method": "r²SCAN", "program": "dft", "energy_above_hull_meV_per_atom": 10, "magnetic_order": "none"}, "notes_on_the_results": {"notes": ["The gradients are for atoms at rest. Vzz is the tensor's principal value of largest size, in 10²¹ V/m², and η its asymmetry. C_Q is the size of eQVzz/h, for ⁹³Nb, which has spin 9/2 and Q = −320 mb (Stone, IAEA, INDC(NDS)-0833, 2021). A site's number counts its element's sites in the structure's order. None is given as a value, since a gradient at Nb didn't settle.", "At Nb1, Vzz = −0.65 along b and η = 0.58, so ⁹³Nb has C_Q = 5.02 MHz and its highest NQR line at 0.814 MHz. A coarser mesh of k-points changes it by 18%.", "The gradient at Nb2 didn't settle, since its Vzz of about +0.10 changes by 0.16 on a coarser mesh of k-points.", "The gradient at Nb3 didn't settle, since its Vzz of about +0.36 changes by 0.21 on a coarser mesh of k-points.", "By Löwdin's projections, Nb1's d orbitals hold 4.42 electrons, and dxy + dx²−y² − (dxz + dyz)/2 − dz² is +0.02, with z along the axis of Vzz. These counts move charge from anions to cations, so they compare only between sites with like neighbours, and to about 0.03 electron. A positive imbalance makes Vzz more positive, but uneven p orbitals, which aren't counted, often outweigh it.", "Vzz at other sites: Ta1 −0.48, Ta2 +2.35, Ta3 −2.34. Vzz at Ta1 is unsure, since it changes much with the k-points.", "At another element's site that isn't called unsure, a coarser mesh of k-points may change the gradient by up to a quarter, or by 0.04 × 10²¹ V/m² where it is small.", "The remaining notes are on the crystal's structure and ground state.", "Another structure of this formula, one from Alexandria in space group Cmmm, lies 5 meV per atom below the crystal."]}, "run_times": {"this_property": ["r²SCAN single point with electric field gradients, 2 runs (12 atoms): 15 s (432 k-points) and 21 s (960 k-points) on 16 vCPUs (Intel Xeon).", "r²SCAN single point (12 atoms, 432 k-points): 26 s on 16 vCPUs (Intel Xeon).", "Together these used 17 vCPU-minutes."]}}